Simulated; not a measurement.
{"formula": "MgIn2Ga3", "space_group": "C2/c", "property": "plasma frequency and Fermi velocity", "method": {"name": "r²SCAN", "program": "The DFT code and BoltzTraP2 26.3.1", "known_error": "In our tests on 28 metals, its plasma frequencies missed the measured ones by 13% in the median and were mostly too high, most of all in the magnets Fe and FeSn, at 1.7 and 2.6 times the measured."}, "notes": ["BoltzTraP2 interpolated the bands from 14513 irreducible k-points. The sums over the Fermi surface are at 300 K, without spin–orbit coupling. The plasma frequency is Drude's, unscreened. All electrons are taken to have one mean free path λ, which isn't calculated. Correlations that make electrons heavier are left out."], "caution": "The crystal's structure or ground state is in some doubt; see the notes after the results.", "structure": {"cell": {"a": 5.877, "b": 8.87, "c": 9.885, "beta": 98.41}, "sites": [["Mg", "4e", 0, 0.1232, 0.25], ["In", "8f", 0.2455, 0.108, 0.5831], ["Ga", "4e", 0, 0.6356, 0.25], ["Ga", "8f", 0.2464, 0.3569, 0.1035]], "relaxed_in": "r²SCAN", "starting_structure": "a calculated one from the Alexandria database"}, "values": {"plasma_frequency_eV": 7.59, "rms_fermi_velocity_1e5_m_per_s": 11.3, "resistivity_times_mean_free_path_1e-16_ohm_m2": 10.2, "lowest_plasma_frequency_eV": 6.89, "highest_plasma_frequency_eV": 8.34, "resistivity_times_mean_free_path_along_best_axis_1e-16_ohm_m2": 8.61, "resistivity_times_mean_free_path_along_worst_axis_1e-16_ohm_m2": 12.1}, "ground_state": {"method": "r²SCAN", "program": "dft", "energy_above_hull_meV_per_atom": 110, "magnetic_order": "none"}, "notes_on_the_results": {"notes": ["The plasma frequency is 8.34 eV at 26° from the normal to the bc plane, 7.46 along b and 6.89 at 2° from [10−1], with a root mean square of 7.59. On their own k-mesh, these sums have 0.36 states per eV and atom at the Fermi level.", "The resistivity times λ is 8.61 × 10⁻¹⁶ Ω m² at 27° from the normal to the bc plane, 10.4 along b and 12.1 at 2° from [10−1], with a harmonic mean of 10.2.", "The remaining notes are on the crystal's structure and ground state.", "The crystal's relaxation moved far from the starting structure."]}, "run_times": {"this_property": ["r²SCAN single point with band energies, 20 runs (12 atoms, 180 k-points): from 14 s (bands at 88 k-points) to 77 s (bands at 1,648 k-points) on 16 vCPUs (AMD EPYC), summing to 17 min.", "BoltzTraP2, band interpolation and Boltzmann transport, 4 runs (12 atoms, 9 bands): from 11 s (88 irreducible k-points) to 30 s (1,783 irreducible k-points) on 4 vCPUs (AMD EPYC), summing to 76 s.", "BoltzTraP2, band interpolation and Boltzmann transport, 2 runs (12 atoms, 9 bands): 2.1 min (4,945 irreducible k-points) and 12 min (14,513 irreducible k-points) on 32 vCPUs.", "Together these used 12 vCPU-hours."]}}